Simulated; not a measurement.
{"formula": "ScAu8Al2", "space_group": "C2/m", "property": "Bader charges", "method": {"name": "r²SCAN, with Bader's analysis of the density", "program": "our DFT code", "known_error": "In our tests on over 100 crystals, our DFT code's and VASP's mean charges of an element differed by 0.01 e in the median, and by about 0.3 e at most, in perchlorates, where our DFT code's match a calculation with all the electrons."}, "notes": ["Sites are numbered by element in the order of the structure's list, and are given only where an element's atoms differ by 0.05 e or more.", "A Bader charge is not an oxidation state: in a salt it's usually smaller, and in an alloy it also counts how the atoms share the space.", "Our own script averages the atoms' charges, and gives any maximum of the density on a bond between two like atoms of a non-metal or metalloid to those atoms.", "Electrons between the atoms, as in an electride, count as an atom's unless the density has a maximum there.", "The values leave out spin–orbit coupling."], "structure": {"cell": {"a": 14.519, "b": 4.118, "c": 6.608, "beta": 107.84}, "sites": [["Sc", "2a", 0, 0, 0], ["Au", "4i", 0.112, 0, 0.4663], ["Au", "4i", 0.1792, 0, 0.92], ["Au", "4i", 0.355, 0, 0.7938], ["Au", "4i", 0.4578, 0, 0.2726], ["Al", "4i", 0.2784, 0, 0.3406]], "relaxed_in": "r²SCAN", "starting_structure": "a calculated one from the Alexandria database"}, "values": {"mean_charges_e": {"Sc": 1.72, "Au": -0.69, "Al": 1.89}, "charges_of_unlike_sites_e": {"Au1": -0.88, "Au2": -0.62, "Au3": -0.74, "Au4": -0.5}, "mean_basin_volumes_Å3": {"Sc": 10.2, "Au": 20.5, "Al": 6.8}}, "ground_state": {"method": "r²SCAN", "program": "our DFT code", "energy_above_hull_meV_per_atom": 52, "magnetic_order": "none"}, "run_times": {"this_property": ["Our DFT code, r²SCAN single point with Bader charges (11 atoms, 512 k-points): 16 s on 16 vCPUs (AMD EPYC)."]}}